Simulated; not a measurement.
{"formula": "K3LiPd2O6", "space_group": "C2/m", "property": "refractive index and optical absorption", "method": {"name": "r²SCAN by independent particles, moved to HSE06's gap, without excitons, local fields, phonons or spin–orbit coupling", "program": "dft", "known_error": "In our tests on 54 crystals with direct gaps over 1.2 eV, it missed the refractive index measured below the gap by 3% on average, while Abbe numbers were about a quarter too high, and absorption near the edge was often only half the measured."}, "notes": ["If this gap lies between the filled and the empty d levels of Pd, excitations within that shell can absorb light far below it.", "The onsets share the error of HSE06's gap. We have no test on such crystals, and in our tests on nine compounds of Pd, Pt or Ir without moments, none an oxide, fluoride or chloride, HSE06 missed the measured gap by 0.3 eV on average, either way.", "Coordinates of k are in the reciprocal axes of the conventional cell.", "The remaining notes are on the crystal's structure and ground state.", "In our tests on compounds of Rh, Ir, Pd, Pt or Au with oxygen or a halogen, the gap in r²SCAN was typically 30 to 50% narrower than HSE06's, which may itself be too wide."], "structure": {"cell": {"a": 5.429, "b": 9.418, "c": 6.12, "beta": 107.2}, "sites": [["K", "2a", 0, 0, 0], ["K", "4g", 0, 0.3399, 0], ["Li", "2d", 0, 0.5, 0.5], ["Pd", "4h", 0, 0.1668, 0.5], ["O", "4i", 0.2102, 0, 0.6734], ["O", "8j", 0.2336, 0.3253, 0.6765]], "relaxed_in": "r²SCAN", "starting_structure": "a calculated one from the Alexandria database"}, "values": {"refractive_index_at_long_wavelengths": 2.32, "electronic_permittivity": 5.4, "refractive_index_at_589_nm": 2.48, "refractive_index_at_589_nm_by_polarisation": {"perpendicular to the ab plane": 2.23, "along a": 2.6, "along b": 2.6}, "birefringence_at_long_wavelengths": 0.298, "birefringence_at_589_nm": 0.374, "abbe_number": 9.8, "onset_of_direct_absorption_at_1_per_μm_eV": 3.09, "onset_above_band_gap_eV": 0.12, "onset_of_direct_absorption_at_10_per_μm_eV": 3.23, "direct_absorption_at_589_nm_per_μm": 0, "efficiency_of_an_ideal_solar_cell_0.5_μm_thick_by_direct_absorption_percent": 3.3}, "ground_state": {"method": "r²SCAN", "program": "dft", "energy_above_hull_meV_per_atom": 6, "magnetic_order": "none"}, "notes_on_the_results": {"notes": ["Every transition is moved up by 1.32 eV, which makes the least direct gap 3.09 eV, as in HSE06. The band gap in HSE06 is 2.97 eV, and without phonons nothing is absorbed between the two.", "The transition across r²SCAN's least direct gap, at a point near k = (0.1, 1, 0.07), is weak: its Kane energy 2|p|²/m is 0.22 eV, as a mean over polarisations. The first transition at that point whose mean Kane energy is 1 eV or more lies 1.81 eV higher.", "The polarisations' onsets lie close together: their spread, from where one reaches 1 per μm to where all do, is 0.07 eV.", "Up to 10 eV, the mean ε₂, smoothed by 0.1 eV, has peaks of 3.5 at 3.5 eV, 16 at 5.3 eV and 2.5 at 7.2 eV.", "Sunlight (AM1.5G) offers 2.0 mA/cm² above the band gap of 2.97 eV, of which a film 500 nm thick on a mirror, with no reflection at its front, absorbs 1.4 by direct transitions. With only the radiative loss of a perfect absorber with that gap, a film's efficiency would be 3.3%."]}, "run_times": {"this_property": ["HSE06 single point with band energies (12 atoms, 80 k-points, bands at 7 k-points): 22 s on 16 vCPUs (Intel Xeon).", "r²SCAN single point with independent-particle optics (12 atoms, 5×5×5 k-mesh, 95 bands, k·p interpolation between the k-points): 1.7 min on 4 vCPUs (Intel Xeon).", "r²SCAN single point with independent-particle optics (12 atoms, 5×5×5 k-mesh, 1 k-point for the optics, 28 empty bands): 18 s on 4 vCPUs (Intel Xeon).", "Together these used 14 vCPU-minutes."]}}